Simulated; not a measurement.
{"formula": "Cs2RbCu2F7", "space_group": "I4/mmm", "property": "band gap", "method": {"name": "HSE06, without phonons or spin–orbit coupling", "program": "dft", "known_error": "In our tests on 44 magnetic insulators of 3d metals, HSE06 missed the measured gap, mostly an edge of absorption, by 0.7 eV on average, and was usually too wide."}, "notes": ["Excitations within a partly filled d shell can absorb light far below this gap.", "Coordinates of k are in the reciprocal axes of the conventional cell.", "The remaining notes are on the crystal's structure and ground state.", "Without a U, r²SCAN can turn an insulating oxide or halide with moments into a metal.", "r²SCAN can give a metal moments that are too large, or that the real one lacks, and can choose the wrong order."], "caution": "The crystal's structure or ground state is in some doubt; see the notes after the results.", "values": {"band_gap_eV": 2.9, "gap_type": "indirect", "valence_top_at": "zone-boundary point k = (0.5, 0.5, 0.5)", "conduction_bottom_at": "Γ", "least_direct_gap_eV": 3.83, "least_direct_gap_at": "zone-boundary point k = (0.5, 0.5, 0.5)", "sizes_of_the_largest_moments_within_atomic_spheres_μB": {"Cu": 0.83}}, "structure": {"cell": {"a": 4.251, "c": 22.06}, "sites": [["Cs", "4e", 0, 0, 0.1821], ["Rb", "2a", 0, 0, 0], ["Cu", "4e", 0, 0, 0.4123], ["F", "2b", 0, 0, 0.5], ["F", "4e", 0, 0, 0.3262], ["F", "8g", 0, 0.5, 0.0877]], "relaxed_in": "r²SCAN", "starting_structure": "a calculated one from the Alexandria database"}, "ground_state": {"method": "r²SCAN", "program": "dft", "energy_above_hull_meV_per_atom": 40, "band_gap_eV": 0.0, "magnetic_order": "antiferromagnetic"}, "notes_on_the_results": {"notes": ["The structure was relaxed as a metal's, since r²SCAN leaves it no gap.", "The remaining notes are on the crystal's structure and ground state.", "The Cu ions lie on a symmetry axis and, by a rough count from the net moment, may have their d level partly filled, and no run started from a Jahn–Teller distortion that alternates from ion to ion. So r²SCAN could have missed a gap that needs such a distortion, or an order of the orbitals or charges."]}, "run_times": {"this_property": ["HSE06 single point with band energies (12 atoms, 147 k-points, bands at 3 k-points, spin-polarised): 74 s on 16 vCPUs (AMD EPYC)."]}}